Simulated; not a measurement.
{"series": "Selective deposition: each precursor on amorphous SiO₂ with 4.1 Si–CH₃ per nm²", "what_changes": "the precursor", "about": "These values are gathered from the members' own records, and the series may have further members that aren't given here. A pair of members is compared in the methods that have both. The methods disagree on it if two put it in opposite orders, each by more than any stated margin, and it's otherwise too close to tell if one is within that margin. Signs are counted likewise. A percentage is null where the mean size is within the margin. Agreement between methods doesn't show that they're right.", "quantities": [{"quantity": "the whole molecule's adsorption energy, in eV", "methods_and_checks": ["Plane-wave PAW DFT on slabs in the DFT code. Learned potentials proposed the structures, r²SCAN+rVV10 converged them, and any other method is a single point on those. Energies have no zero-point terms. The fastest of the searched reactions is taken for each member, by transition-state theory at 250 °C and 10 Pa, so its sort can change along the series. No rate can exceed the gas's collisions with a site. A star marks what is bound to the surface, and an amorphous face is one small patch, whose sites may not be typical. A product can fall back until its by-product leaves, or until a further step uses it up, which is assumed to take a second. An H atom that splits off an arriving molecule on a metal is assumed not to return. This method's transition states missed our check against measurements: r²SCAN+rVV10 put 18 of 19, mostly of small molecules on silicon and metals, lower against the gas than experiments do, and was off by 0.38 eV on average (76% of their mean size, or 3.7 decades in a rate at 250 °C), and rev-vdW-DF2 by 0.30 eV (59%). A second check judged r²SCAN+rVV10's mean errors by pass marks that we fixed beforehand. Its measurements are mostly of small molecules, and its desorptions mostly of weakly bound ones, near 200 K. The 55 free-energy barriers to desorption from metals were 22% off, mostly too high, which passes, but is no better than guessing one value for all (rev-vdW-DF2 was 30% off, mostly too low, and misses). Without Au and Ag r²SCAN+rVV10's error is 32%, which would miss. The 31 on bare oxides and graphite were 18% off, which passes (rev-vdW-DF2 was 29% off, and misses). The 20 prefactors of desorption were 1.5 decades off, mostly too high, which only just passes, but is no better than guessing one value for all. The 16 free-energy barriers to a first reaction on metals were 26% off, mostly too low, which misses (rev-vdW-DF2 was 26% off, mostly too low, and misses). The 14 free-energy barriers to a layer's decomposition on metals were 51% off, mostly too high, which misses, and is no better than guessing one value for all (rev-vdW-DF2 was 50% off, and misses). The worst was four times too high, in a perfect layer that left its fragments no free site, and 3 more layers gave no value. The 10 chances that a precursor reacts at a collision were 4.2 decades off, too high in 8, which misses, and is no better than guessing one value for all (rev-vdW-DF2 was 4.0 decades off, too high in 8, and misses). About half of those references are our estimates from the dose that saturates a face, whereas the calculation is for its best site. The 12 chances that H₂ or CH₄ reacts at a collision with a metal were 1.6 decades off, too high in 12, which passes (rev-vdW-DF2 was 1.0 decades off, too high in 10, and passes). The 43 full layers' densities were 27% off, which misses. On metals the outcome was right for 42 of 43 molecules that react on heating, and 18 of 27 that leave whole, which misses. Another 5 of its slowest cases hadn't ended. No rate was checked for a precursor of Mo, Ru or Hf, on a native oxide, or for any precursor on a layer. These are calculated steps on ideal slabs, and no forecast of whether or where a film grows, even where the methods agree. A rule that we built on such steps called 22 of 50 published cases of selective deposition rightly (44%), where always saying “no selectivity” gets 25."], "members": [{"member": "Hf(MeCp)₂Me(OMe) [methoxo(methyl)bis(methylcyclopentadienyl)hafnium]", "r²SCAN+rVV10": -0.72, "rev-vdW-DF2": -0.67, "optB88-vdW": -0.97, "HSE06-D3(BJ)": -0.87, "ωB97M-V": -0.83}, {"member": "Hf(NEtMe)₄ [tetrakis(ethylmethylamido)hafnium]", "r²SCAN+rVV10": -0.86, "rev-vdW-DF2": -0.78, "optB88-vdW": -1.23, "HSE06-D3(BJ)": -1.02, "ωB97M-V": -0.98}, {"member": "HfCl₄ [hafnium tetrachloride]", "r²SCAN+rVV10": -0.93, "rev-vdW-DF2": -0.76, "optB88-vdW": -0.99, "HSE06-D3(BJ)": -1.05, "ωB97M-V": -1.07}, {"member": "HfCp(NMe₂)₃ [(cyclopentadienyl)tris(dimethylamido)hafnium]", "r²SCAN+rVV10": -0.76, "rev-vdW-DF2": -0.7, "optB88-vdW": -1.05, "HSE06-D3(BJ)": -0.9, "ωB97M-V": -0.85}, {"member": "Mo(CO)₆ [hexacarbonylmolybdenum]", "r²SCAN+rVV10": -0.55, "rev-vdW-DF2": -0.46, "optB88-vdW": -0.7, "HSE06-D3(BJ)": -0.66, "ωB97M-V": -0.59}, {"member": "MoOCl₄ [tetrachlorooxomolybdenum]", "note": "D3's coefficients for Mo switch near these structures, by a step of about 0.11 eV for each such atom, so HSE06-D3(BJ)'s values are less sure.", "r²SCAN+rVV10": -0.59, "rev-vdW-DF2": -0.51, "optB88-vdW": -0.82, "HSE06-D3(BJ)": -0.83, "ωB97M-V": -0.67}, {"member": "Ru(tmm)(CO)₃ [tricarbonyl(trimethylenemethane)ruthenium]", "r²SCAN+rVV10": -0.54, "rev-vdW-DF2": -0.48, "optB88-vdW": -0.71, "HSE06-D3(BJ)": -0.63, "ωB97M-V": -0.58}, {"member": "RuCp₂ [bis(cyclopentadienyl)ruthenium]", "r²SCAN+rVV10": -0.55, "rev-vdW-DF2": -0.49, "optB88-vdW": -0.68, "HSE06-D3(BJ)": -0.62, "ωB97M-V": -0.62}, {"member": "RuO₄ [ruthenium tetroxide]", "note": "The search for poses also met a reacted state (RuO₄ → RuO₄(CH₃)*, with what it took from the face in brackets) at about -2.4 eV in r²SCAN+rVV10, below the bound molecule and every product on the surface that is given. No path to it is given, so the molecule may be held more firmly than these values and rates suggest.", "r²SCAN+rVV10": -0.55, "rev-vdW-DF2": -0.43, "optB88-vdW": -0.65, "HSE06-D3(BJ)": -0.65, "ωB97M-V": -0.54}]}, {"quantity": "the energy of the fastest reaction's top, from the reactants, in eV", "methods_and_checks": ["Plane-wave PAW DFT on slabs in the DFT code. Learned potentials proposed the structures, r²SCAN+rVV10 converged them, and any other method is a single point on those. Energies have no zero-point terms. The fastest of the searched reactions is taken for each member, by transition-state theory at 250 °C and 10 Pa, so its sort can change along the series. No rate can exceed the gas's collisions with a site. A star marks what is bound to the surface, and an amorphous face is one small patch, whose sites may not be typical. A product can fall back until its by-product leaves, or until a further step uses it up, which is assumed to take a second. An H atom that splits off an arriving molecule on a metal is assumed not to return. This method's transition states missed our check against measurements: r²SCAN+rVV10 put 18 of 19, mostly of small molecules on silicon and metals, lower against the gas than experiments do, and was off by 0.38 eV on average (76% of their mean size, or 3.7 decades in a rate at 250 °C), and rev-vdW-DF2 by 0.30 eV (59%). A second check judged r²SCAN+rVV10's mean errors by pass marks that we fixed beforehand. Its measurements are mostly of small molecules, and its desorptions mostly of weakly bound ones, near 200 K. The 55 free-energy barriers to desorption from metals were 22% off, mostly too high, which passes, but is no better than guessing one value for all (rev-vdW-DF2 was 30% off, mostly too low, and misses). Without Au and Ag r²SCAN+rVV10's error is 32%, which would miss. The 31 on bare oxides and graphite were 18% off, which passes (rev-vdW-DF2 was 29% off, and misses). The 20 prefactors of desorption were 1.5 decades off, mostly too high, which only just passes, but is no better than guessing one value for all. The 16 free-energy barriers to a first reaction on metals were 26% off, mostly too low, which misses (rev-vdW-DF2 was 26% off, mostly too low, and misses). The 14 free-energy barriers to a layer's decomposition on metals were 51% off, mostly too high, which misses, and is no better than guessing one value for all (rev-vdW-DF2 was 50% off, and misses). The worst was four times too high, in a perfect layer that left its fragments no free site, and 3 more layers gave no value. The 10 chances that a precursor reacts at a collision were 4.2 decades off, too high in 8, which misses, and is no better than guessing one value for all (rev-vdW-DF2 was 4.0 decades off, too high in 8, and misses). About half of those references are our estimates from the dose that saturates a face, whereas the calculation is for its best site. The 12 chances that H₂ or CH₄ reacts at a collision with a metal were 1.6 decades off, too high in 12, which passes (rev-vdW-DF2 was 1.0 decades off, too high in 10, and passes). The 43 full layers' densities were 27% off, which misses. On metals the outcome was right for 42 of 43 molecules that react on heating, and 18 of 27 that leave whole, which misses. Another 5 of its slowest cases hadn't ended. No rate was checked for a precursor of Mo, Ru or Hf, on a native oxide, or for any precursor on a layer. These are calculated steps on ideal slabs, and no forecast of whether or where a film grows, even where the methods agree. A rule that we built on such steps called 22 of 50 published cases of selective deposition rightly (44%), where always saying “no selectivity” gets 25."], "members": [{"member": "Hf(MeCp)₂Me(OMe) [methoxo(methyl)bis(methylcyclopentadienyl)hafnium]", "note": "Hf(MeCp)₂Me(OMe) → Hf(MeCp)₂(OMe)* + Me*, opening one of the face's Si–O bonds.", "r²SCAN+rVV10": 1.29, "rev-vdW-DF2": 1.39, "optB88-vdW": 1.09, "HSE06-D3(BJ)": 1.23, "ωB97M-V": 1.14}, {"member": "Hf(NEtMe)₄ [tetrakis(ethylmethylamido)hafnium]", "note": "Hf(NEtMe)₄ → Hf(NEtMe)₃* + NEtMe*, opening one of the face's Si–O bonds. Another proposed path, which might be lower, came to nothing in DFT. One of its bonds parts where no saddle was located, so its saddle is that of another stage.", "r²SCAN+rVV10": 0.75, "rev-vdW-DF2": 0.91, "optB88-vdW": 0.49, "HSE06-D3(BJ)": 0.77, "ωB97M-V": 0.5}, {"member": "HfCl₄ [hafnium tetrachloride]", "note": "HfCl₄ → HfCl₃* + Cl*, opening one of the face's Si–O bonds. Its top has no imaginary vibration among the atoms that were moved, so it's very flat, or needs more of the face to move.", "r²SCAN+rVV10": 0.98, "rev-vdW-DF2": 1.01, "optB88-vdW": 0.85, "HSE06-D3(BJ)": 0.88, "ωB97M-V": 0.89}, {"member": "HfCp(NMe₂)₃ [(cyclopentadienyl)tris(dimethylamido)hafnium]", "note": "HfCp(NMe₂)₃ → Hf(C₅H₅)(NMe₂)₂* + NMe₂*, opening one of the face's Si–O bonds. Its top has no imaginary vibration among the atoms that were moved, so it's very flat, or needs more of the face to move.", "r²SCAN+rVV10": 0.32, "rev-vdW-DF2": 0.45, "optB88-vdW": 0.08, "HSE06-D3(BJ)": 0.26, "ωB97M-V": 0.08}, {"member": "Mo(CO)₆ [hexacarbonylmolybdenum]", "note": "Mo(CO)₆ → Mo(CO)₅* + CO.", "r²SCAN+rVV10": 0.81, "rev-vdW-DF2": 0.9, "optB88-vdW": 0.59, "HSE06-D3(BJ)": 0.68, "ωB97M-V": 0.65}, {"member": "MoOCl₄ [tetrachlorooxomolybdenum]", "note": "MoOCl₄ → MoOCl₃* + Cl*, opening one of the face's Si–O bonds. A stretch of its way has no located saddle, and a higher one may lie there. D3's coefficients for Mo switch near these structures, by a step of about 0.11 eV for each such atom, so HSE06-D3(BJ)'s values are less sure.", "r²SCAN+rVV10": 0.75, "rev-vdW-DF2": 0.79, "optB88-vdW": 0.59, "HSE06-D3(BJ)": 0.66, "ωB97M-V": 0.64}, {"member": "Ru(tmm)(CO)₃ [tricarbonyl(trimethylenemethane)ruthenium]", "note": "Ru(tmm)(CO)₃ → Ru(tmm)(CO)₂* + CO. Its saddle is very loose, or another motion's.", "r²SCAN+rVV10": 1.38, "rev-vdW-DF2": 1.37, "HSE06-D3(BJ)": 1.18, "ωB97M-V": 1.05}, {"member": "RuCp₂ [bis(cyclopentadienyl)ruthenium]", "note": "RuCp₂ → Ru(C₅H₅)* + C₅H₅*, opening one of the face's Si–O bonds. Its saddle is very loose, or another motion's.", "r²SCAN+rVV10": 4.1, "rev-vdW-DF2": 4.06, "optB88-vdW": 3.64, "HSE06-D3(BJ)": 4.01, "ωB97M-V": 4.04}, {"member": "RuO₄ [ruthenium tetroxide]", "note": "C–H* + RuO₄ → C–(RuO₄·H)*. The search for poses also met a reacted state (RuO₄ → RuO₄(CH₃)*, with what it took from the face in brackets) at about -2.4 eV in r²SCAN+rVV10, below the bound molecule and every product on the surface that is given. No path to it is given, so the molecule may be held more firmly than these values and rates suggest.", "r²SCAN+rVV10": 0.83, "rev-vdW-DF2": 0.89, "optB88-vdW": 0.75, "HSE06-D3(BJ)": 0.66, "ωB97M-V": 0.82}]}, {"quantity": "the fastest reaction's barrier from the bound molecule, in eV"}, {"quantity": "the fastest reaction's effective free-energy barrier G at 250 °C and 10 Pa, in eV, such that its rate for a site is (kT/h) exp(−G/kT)"}]}